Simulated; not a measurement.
{"material": "amorphous Al₂SiO₅", "defect": "In in place of Al", "method": "These results are calculated by density functional theory, in the hybrid HSE06 unless a key names another functional. The film is modelled by 6 periodic cells, with no surface, which were chosen from 8 for a low energy, a wide gap and few dangling bonds. First the learned potential PET-MAD-S 1.6 quenched them from the melt at about 70 K/ps, with springs to keep hot anions from pairing. r²SCAN then aged each by keeping whichever of over 100 local disturbances lowered it, and r²SCAN+rVV10 relaxed it to zero stress. Plain r²SCAN then relaxed its atoms once more. Each site is a random Al atom of a cell. The film only relaxes about the defect, and isn't melted or annealed with it, so an impurity that was there during growth may be bonded otherwise. Our plane-wave PAW DFT code relaxed each charge at fixed volume and spin, first in r²SCAN (500 eV) from distorted starts and from the neighbouring charges' structures, and then in HSE06 (450 eV) from the best of those, at the k-point (¼, ¼, ¼), with Γ too for the band edges. Spin–orbit coupling and zero-point motion are left out. Charged cells have Kumagai and Oba's correction, and vertical levels that of Gake et al., both in our own code, with the film's dielectric constants from perturbation theory in r²SCAN, at Γ in one to three of its cells.", "known_error": "In our tests, mostly on vacancies, H and main-group guests in oxides and nitrides, a site's thermodynamic level in HSE06 moved by 0.05 eV in VASP at the same structures (root mean square), by 0.2 in a cell four times as large, and by 0.2 with 60% more starts, which moved a mean of six sites by 0.1. Most hardly moved, and a few by 1 eV or more. Those starts moved HSE06's vertical levels by 0.4 eV, and formation energies in both HSE06 and r²SCAN by 0.2, apart from two sites in Si₃N₄. Where we compared them, HSE06's gaps of such cells lay from about 1.5 eV under measured ones (SiO₂ and AlN) to about 1 over (Nb₂O₅), so whether a level near an edge is in a real film's gap isn't settled.", "check_against_measurements": "In HSE06, eleven vertical levels in amorphous oxides were 0.9 eV from measured absorption, photoemission and detrapping energies (root mean square), which misses our bar of 0.6, though an absorption also has the attraction that these leave out. The error in a change was 1.2 eV, against 2.1 for predicting none. HSE06's thermodynamic levels in two silicate glasses failed against redox potentials in melts: under 80% of pairs were in order, and changes were worse than predicting none. A melt compensates each charge and these cells don't, and the errors follow the defect's charge, by about 1 eV for each unit.", "warnings": ["Some of these results are doubtful; see the notes after them."], "definitions": "A level is the Fermi level at which two relaxed charges are equal in energy, whatever barrier lies between them. A vertical level keeps the atoms of its first charge, and has no attraction between electron and hole. Each method's edges are its own highest filled and lowest empty levels of the same cell with nothing added. They can be tail states, and they and the film's own traps can lie on the miscoordinated atoms that a fast quench leaves. U is the level at which a charge gains an electron less that at which it loses one. It is given only at sites where every carrier is on or beside the defect, and the spin on the In changes in both steps with no bond between anions made or broken, so its mean needn't be the difference of the mean levels. A carrier counts as spread if under about half of it lies in a sphere of 15 atoms' volume. So small a cell can't hold a shallow, hydrogen-like state. A state with no unpaired electron is spin-restricted. Each method has its own state of each charge, which is the lowest that it found, except that one with a spread carrier has to be 0.7 eV lower to count, and one with a carrier trapped elsewhere 0.5 eV. Charges that weren't tried can be lower, as the film itself can trap further carriers. A bond is any contact within 0.45 Å of the covalent radii's sum that no third atom bridges at over 80°. Formation energies have the Fermi level at the method's own valence edge, and exchange atoms with tetragonal In and fcc Al. They leave out what the glass itself gained, where undoing the defect shows a gain. If the In held all the change, its formal valence would be the charge plus 3. An atom's spin or share is that in its Voronoi cell.", "charges_tried": ["+1", "0", "−1", "−2"], "site": "6 of 6", "place_angstrom": [1.61, 6.89, 4.69], "bonds_of_the_Al_that_was_there_in_r2scan": "O at 1.78, O at 1.79, O at 1.88, O at 1.91, O at 1.92 Å", "the_host_cells_atoms_by_number_of_bonds_in_r2scan": {"Al": {"4": 16, "5": 12}, "O": {"2": 30, "3": 40}, "Si": {"4": 14}}, "structure_before_relaxing_made_from_the_r2scan_host": {"lattice_angstrom": [[10.756, -0.027, -0.294], [-0.025, 11.6, -0.233], [-0.302, -0.238, 11.063]], "positions_angstrom": {"Al1": [3.7, 5.44, 9.63], "Al2": [6.23, 11.25, 5.33], "Al3": [1.6, 9.46, 2.93], "Al4": [10.2, 5.68, 7.86], "Al5": [1.47, 8.46, 7.43], "Al6": [0.37, 2.88, 9.09], "Al7": [8.28, 5.24, 5.98], "Al8": [6.31, 8.05, 1.37], "Al9": [2.16, 4.86, 0.36], "Al10": [10.16, 1.67, 4.22], "Al11": [3.55, 9.55, 9.63], "Al12": [0.6, 6.33, 2.18], "Al13": [4.52, 2.44, 5.74], "Al14": [3.62, 1.54, 2.77], "Al15": [4.08, 5.71, 5.46], "Al16": [8.96, 6.62, -0.29], "Al17": [0.92, 7.25, 9.82], "Al18": [8.89, 1.44, 1.36], "Al19": [6.4, 11.24, 2.11], "Al20": [2.3, 0.08, 4.79], "Al21": [10.54, 3.34, 0.12], "Al22": [7.59, 9.15, 4.2], "Al23": [10.59, 11.25, 8.12], "Al24": [3.98, 10.25, 1.8], "Al25": [8.38, 6.52, 2.61], "Al26": [1.57, 1.5, 6.78], "Al27": [7.94, 3.71, 8.82], "O28": [10.15, 5.16, 5.93], "O29": [2.06, 5.95, 10.19], "O30": [6.15, 1.55, 5.4], "O31": [7.86, 4.78, 10.47], "O32": [4.34, 1.95, 10.14], "O33": [0.55, 1.34, 8.21], "O34": [8.7, 1.38, 5.02], "O35": [0.85, 1.13, 5.23], "O36": [7.33, 5.46, 1.78], "O37": [0.73, 4.38, 8.18], "O38": [0.91, 10.24, 4.43], "O39": [10.05, 0.82, 2.66], "O40": [5.68, 9.67, 1.6], "O41": [4.01, 2.84, 1.74], "O42": [4.5, 1.97, 7.45], "O43": [2.85, 10.75, 3.15], "O44": [10.93, 9.98, 6.81], "O45": [7.53, 3.79, 5.47], "O46": [6.48, 8.93, 5.52], "O47": [2.91, 9.05, 6.61], "O48": [7.57, 0.45, 1.4], "O49": [0.72, 5.58, 3.87], "O50": [8.55, 4.98, 7.77], "O51": [9.98, 6.33, 9.64], "O52": [4.97, 8.73, 10.13], "O53": [4.62, 10.82, 5.7], "O54": [7.49, 8.03, 2.77], "O55": [8.89, 5.62, 3.96], "O56": [4.78, 0.3, 2.25], "O57": [3.07, 10.34, 0.15], "O58": [0.81, 10.67, 1.45], "O59": [1.17, 3.09, 10.63], "O60": [0.91, 8.56, 0.13], "O61": [3.37, 6.75, 4.04], "O62": [2.13, 3.08, 6.52], "O63": [3.39, 4.72, 8.12], "O64": [10.51, 1.47, 0.44], "O65": [7.72, 6.84, 6.01], "O66": [2.46, 0.01, 6.62], "O67": [9.64, 6.78, 1.37], "O68": [3.65, 4.31, 11.01], "O69": [7.4, 7.72, -0.21], "O70": [4.5, 4.09, 5.25], "O71": [9.25, 9.3, 4.67], "O72": [5.19, 6.23, 9.57], "O73": [7.98, 2.1, 7.43], "O74": [9.51, 3.05, 9.51], "O75": [3.52, 1.48, 4.55], "O76": [1.89, 1.41, 2.39], "O77": [8.84, 3.21, 1.08], "O78": [2.42, 6.11, 1.73], "O79": [3.88, 10.71, 8.41], "O80": [5.09, 6.79, 6.32], "O81": [6.61, 7.99, 8.13], "O82": [2.16, 8.56, 9.12], "O83": [0.73, 8.02, 5.75], "O84": [0.52, 7.11, 8.06], "O85": [2.28, 5.75, 6.07], "O86": [10.27, 3.33, 3.86], "O87": [9.01, 0.02, 8.82], "O88": [6.41, 0.77, 9.01], "O89": [6.9, 10.75, 3.74], "O90": [5.02, 6.96, 1.79], "O91": [0.49, 4.81, 1.18], "O92": [7.39, 11.21, 6.59], "O93": [6.25, 3.36, 8.94], "O94": [0.96, 7.85, 3.17], "O95": [6.31, 3.35, 0.64], "O96": [0.62, 10.74, 9.84], "O97": [3.12, 8.65, 2.15], "Si98": [3.58, 10.49, 6.85], "Si99": [-0.05, 9.46, 5.51], "Si100": [6.43, 7.64, 6.51], "Si101": [3.56, 7.09, 2.4], "Si102": [1.43, 10.06, -0.04], "Si103": [7.59, 4.28, 0.76], "Si104": [5.33, 2.02, 8.82], "Si105": [2.13, 4.52, 7.2], "Si106": [0.58, 0.71, 1.92], "Si107": [10.25, 4.82, 4.34], "Si108": [7.6, 2.24, 5.79], "Si109": [7.7, 0.53, 8.07], "Si110": [5.96, 7.61, 9.55], "Si111": [4.73, 3.16, 0.37], "In112": [1.61, 6.89, 4.69]}}, "gap_in_hse06_ev": 5.57, "gap_in_r2scan_ev": 4.43, "levels": [{"charges": "+1/0", "above_valence_edge_in_hse06_ev": 0.24, "below_conduction_edge_in_hse06_ev": 5.33, "above_valence_edge_in_r2scan_ev": -0.35, "notes_on_hse06": ["Here a carrier lies mainly on the film's atoms beyond the defect's first neighbours at charge +1, in a trap that the film has anyway or that the defect made."]}, {"charges": "0/−1", "above_valence_edge_in_hse06_ev": 4.59, "below_conduction_edge_in_hse06_ev": 0.98, "above_valence_edge_in_r2scan_ev": 3.67}, {"charges": "−1/−2", "above_valence_edge_in_hse06_ev": 3.62, "below_conduction_edge_in_hse06_ev": 1.95, "above_valence_edge_in_r2scan_ev": 2.79}, {"charges": "0/−2", "above_valence_edge_in_hse06_ev": 4.1, "below_conduction_edge_in_hse06_ev": 1.46, "above_valence_edge_in_r2scan_ev": 3.23}], "vertical_levels": [{"from_charge": "0", "to_charge": "−1", "above_valence_edge_in_hse06_ev": 6.05, "below_conduction_edge_in_hse06_ev": -0.48, "notes_on_hse06": ["Here it lies within the conduction band."]}, {"from_charge": "−1", "to_charge": "0", "above_valence_edge_in_hse06_ev": 2.69, "below_conduction_edge_in_hse06_ev": 2.88}, {"from_charge": "−1", "to_charge": "−2", "above_valence_edge_in_hse06_ev": 6.01, "below_conduction_edge_in_hse06_ev": -0.45, "notes_on_hse06": ["Here it lies within the conduction band."]}, {"from_charge": "−2", "to_charge": "−1", "above_valence_edge_in_hse06_ev": 2.02, "below_conduction_edge_in_hse06_ev": 3.55}], "u_by_charge_in_hse06_ev": {"−1": -0.96}, "states_in_hse06": [{"charge": "+1", "unpaired_electrons": 1, "carriers": "some trapped elsewhere in the film", "lowest_of_the_charges_tried_at_fermi_levels": "below 0.24 eV", "formation_energy_in_r2scan_ev": 4.29, "correction_included_in_hse06_ev": 0.46, "bonds_of_the_added_In": "O at 2.01, O at 2.09, O at 2.14, O at 2.16, O at 2.19 Å", "atoms_with_most_spin": [{"atom": "O70", "spin": 0.89, "from_the_added_atom_angstrom": 4.3, "bonds": "Al at 1.82, Al at 1.88 Å"}], "other_minima": [{"uncorrected_energy_over_this_in_hse06_ev": 0.12, "unpaired_electrons": 1}], "unpaired_electrons_tried_in_either_method": [1], "starts": {"HSE06": 3, "r²SCAN": 10}, "largest_force_ev_per_angstrom": 0.01, "relaxed_positions_of_atoms_that_moved_over_0.15_angstrom": {"Al5": [1.28, 8.54, 7.46], "Al13": [4.38, 2.22, 5.89], "O34": [8.59, 1.5, 4.98], "O37": [0.83, 4.26, 8.08], "O42": [4.56, 1.85, 7.58], "O45": [7.31, 3.84, 5.55], "O47": [2.72, 8.92, 6.47], "O53": [4.57, 10.65, 5.61], "O61": [3.66, 6.67, 3.99], "O62": [2.43, 2.93, 6.53], "O63": [3.49, 4.53, 8.26], "O65": [7.97, 6.88, 6.17], "O70": [4.6, 3.97, 5.26], "O71": [9.15, 9.64, 4.62], "O79": [3.85, 10.52, 8.28], "O80": [5.36, 6.6, 6.3], "O83": [0.34, 8.12, 5.88], "O84": [0.64, 6.98, 8.03], "O85": [2.54, 5.54, 6.11], "O90": [5.05, 6.99, 1.63], "O94": [0.85, 7.95, 3.05], "Si98": [3.51, 10.34, 6.74], "Si99": [-0.17, 9.62, 5.53], "Si100": [6.6, 7.62, 6.52], "Si105": [2.29, 4.37, 7.26], "In112": [1.71, 7.11, 4.82]}}, {"charge": "0", "unpaired_electrons": 0, "lowest_of_the_charges_tried_at_fermi_levels": "above 0.24 eV and below 4.10 eV", "formation_energy_in_r2scan_ev": 3.94, "bonds_of_the_added_In": "O at 2.02, O at 2.10, O at 2.13, O at 2.13, O at 2.17 Å", "unpaired_electrons_tried_in_either_method": [0], "starts": {"HSE06": 1, "r²SCAN": 9}, "largest_force_ev_per_angstrom": 0.012, "relaxed_positions_of_atoms_that_moved_over_0.15_angstrom": {"Al5": [1.27, 8.57, 7.47], "Al15": [4.22, 5.62, 5.43], "O44": [10.86, 10.13, 6.83], "O47": [2.72, 8.95, 6.51], "O53": [4.55, 10.66, 5.59], "O61": [3.64, 6.67, 3.98], "O62": [2.25, 2.98, 6.56], "O63": [3.43, 4.51, 8.28], "O71": [9.16, 9.61, 4.61], "O79": [3.9, 10.53, 8.29], "O82": [2.03, 8.66, 9.13], "O83": [0.35, 8.13, 5.88], "O85": [2.49, 5.62, 6.17], "O90": [5.03, 7.0, 1.63], "O92": [7.24, 11.17, 6.64], "O94": [0.84, 7.96, 3.06], "Si98": [3.51, 10.36, 6.76], "Si99": [-0.17, 9.62, 5.52], "Si105": [2.24, 4.41, 7.27], "In112": [1.74, 7.1, 4.84]}}, {"charge": "−1", "unpaired_electrons": 1, "carriers": "on or beside the defect", "formation_energy_in_r2scan_ev": 7.61, "correction_included_in_hse06_ev": 0.11, "bonds_of_the_added_In": "O at 2.11, O at 2.17, O at 2.21, O at 2.42, O at 2.44 Å", "atoms_with_most_spin": [{"atom": "In112", "spin": 0.45}, {"atom": "O61", "spin": 0.1, "from_the_added_atom_angstrom": 2.4, "bonds": "Si at 1.62, Al at 1.80, In at 2.42 Å"}, {"atom": "O94", "spin": 0.1, "from_the_added_atom_angstrom": 2.4, "bonds": "Al at 1.69, Al at 1.77, In at 2.44 Å"}], "other_minima": [{"uncorrected_energy_over_this_in_hse06_ev": 0.25, "unpaired_electrons": 1}], "unpaired_electrons_tried_in_either_method": [1], "starts": {"HSE06": 2, "r²SCAN": 12}, "largest_force_ev_per_angstrom": 0.013, "relaxed_positions_of_atoms_that_moved_over_0.15_angstrom": {"Al5": [1.28, 8.57, 7.47], "Al8": [6.35, 8.12, 1.23], "Al15": [4.26, 5.55, 5.35], "O44": [10.84, 10.15, 6.84], "O47": [2.75, 9.04, 6.63], "O61": [3.94, 6.4, 3.8], "O62": [2.29, 2.96, 6.56], "O63": [3.43, 4.49, 8.3], "O70": [4.68, 3.93, 5.3], "O71": [9.15, 9.6, 4.61], "O83": [0.35, 8.14, 5.91], "O85": [2.53, 5.56, 6.11], "O90": [5.03, 7.02, 1.4], "O94": [0.67, 8.03, 2.87], "O97": [3.23, 8.6, 2.33], "Si99": [-0.18, 9.61, 5.55], "Si101": [3.72, 7.01, 2.31], "Si105": [2.28, 4.41, 7.23], "In112": [1.9, 7.23, 4.8]}}, {"charge": "−2", "unpaired_electrons": 0, "carriers": "on or beside the defect", "lowest_of_the_charges_tried_at_fermi_levels": "above 4.10 eV", "formation_energy_in_r2scan_ev": 10.39, "correction_included_in_hse06_ev": 0.65, "bonds_of_the_added_In": "O at 2.17, O at 2.37, O at 2.38, O at 2.49, Al at 2.66 Å", "other_minima": [{"uncorrected_energy_over_this_in_hse06_ev": 0.06, "unpaired_electrons": 0}], "unpaired_electrons_tried_in_either_method": [0, 2], "starts": {"HSE06": 2, "r²SCAN": 31}, "largest_force_ev_per_angstrom": 0.028, "relaxed_positions_of_atoms_that_moved_over_0.15_angstrom": {"Al3": [1.52, 9.5, 3.06], "Al6": [0.47, 2.84, 9.21], "Al15": [4.08, 5.56, 5.44], "Al26": [1.17, 1.28, 6.78], "O33": [0.68, 1.31, 8.48], "O34": [8.65, 1.45, 4.82], "O35": [0.98, 1.27, 4.97], "O38": [0.9, 10.26, 4.6], "O44": [10.36, 11.66, 6.17], "O61": [3.59, 6.55, 4.01], "O62": [2.09, 2.77, 6.68], "O63": [3.39, 4.35, 8.35], "O70": [4.59, 3.96, 5.27], "O71": [9.23, 9.46, 4.82], "O76": [1.92, 1.46, 2.2], "O79": [3.79, 10.79, 8.48], "O80": [5.1, 6.64, 6.34], "O83": [0.22, 9.61, 7.28], "O84": [0.61, 7.0, 8.0], "O85": [2.44, 5.39, 6.19], "O94": [0.68, 8.03, 2.97], "O97": [3.14, 8.64, 2.42], "Si99": [-0.26, 10.2, 5.78], "Si105": [2.22, 4.22, 7.29], "In112": [1.43, 7.21, 5.07]}}], "notes_on_the_results": {"warnings": ["HSE06 often shares a hole between two O in silica, as at five of our six sites of Al there, where spin resonance finds it on one."]}}